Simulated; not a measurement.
{"property": "binding of a point defect to a dislocation", "host": "ZnO", "host_structure": "wurtzite", "dislocation": "perfect basal screw dislocation", "burgers_vector": "1/3⟨11-20⟩, 3.24 Å long", "line": "⟨11-20⟩", "form": "shuffle set, in the middle of a six-membered ring (rings as seen along the line)", "defect": "Li in place of Zn", "series": ["Substitutes for Zn, and its vacancy, at the perfect basal screw dislocation (shuffle set) in ZnO, by defect", "Li in place of Zn at the dislocations of ZnO, by dislocation"], "definition": "The defect's energy in the perfect crystal less that at its best place found at the core, each over the same cell without it, so that a positive value means attraction. The defect is defined by the atoms added and removed, and may take any shape. The main value has the Fermi level at the middle of each method's own gap, and on each side the charge that HSE06 makes stable there, among those found. The cores' own bands keep their filling.", "cell": "A periodic cell of 576 atoms, 12.9 Å long along the line, has two straight dislocations of opposite sign. Each lies 16 Å from the nearest other, and the cell was strained to cancel its mean stress, except along the line. They were begun undissociated, and the cell is too small for widely split partials. One dislocation takes the defect.", "method": "Plane-wave PAW DFT in our DFT code, at 0 K, with no vibrations or spin–orbit coupling. Every run has a cutoff of 330 eV (the middle of its fade, and below the program's default for many elements) and Gaussian smearing of 0.01 eV. r²SCAN relaxed the structures, at its own lattice. The values in HSE06 and a dielectric-dependent r²SCAN hybrid (23.0% exact exchange, which is 1/ε∞ in r²SCAN) are single points on those. Each supercell's energy follows our DFT code's search for lower electronic states, magnetic ones included. The reference is a perfect supercell of 576 atoms with the same length along the line. Forces are under 0.02 eV/Å, at the k-point (¼, ¼, ¼). Charged cells have Kumagai and Oba's correction, with r²SCAN's static permittivity (a mean of 9.1), and the two cells are aligned by the potential at the atoms farthest from the cores. A charge counts only where our own test finds its carriers bound to the defect, and not spread through the cell or along a core. A carrier that only a hybrid's own relaxation would trap is missed.", "search": "At the core the learned potential PET-MAD made 57 relaxations, from unlike sites and from random leaps. At each charge of the main search another learned potential relaxed 35 starts. DFT relaxed 12 structures: the lowest of those and some sites picked for their strain or bonding, and at other charges its own lowest and some with a bond opened. The perfect crystal was searched likewise, with 7 in DFT.", "known_errors": "This kind of calculation missed its small check against measurements. In Si, r²SCAN binds neutral O 44% and neutral B 90% more strongly than measured, and neutral Au 53% more weakly, though measurements average over sites. A weaker check of sites, mostly against images of nitride alloys, passed with 9 of 10: in eight cases in GaN, AlN and diamond (four from one experiment) r²SCAN puts the solute on the observed side of the core, as its size alone would, and in GaN it picks the dislocation that gathers more Al, but not the one that gathers more Mg. Binding energies in other hosts, and the charge levels, are unchecked. In 15 repeats, a cell with 1.8 times the atoms changed r²SCAN's binding by 0.025 eV (3%) on average, and by up to 0.08 eV (20%) for a charged dopant in GaAs. In 5, a longer line changed it by 0.016 eV (1%) on average. In 29 random cases, two searches from different seeds, one twice as wide and neither with exchanges of atoms, gave main values within 0.05 eV in 25. For a vacancy and an interstitial in SiC they differed by 0.6 and 0.7 eV (19 and 66%). In 6 cases the energy at some charge differed by over 0.1 eV, so the other charges and the levels are less sure. On 67 bindings in 14 semiconductors, r²SCAN in VASP differed by 0.024 eV (2%) on average, and at most by 0.18 eV (43%), for Cu in InP. That leaves out five in which VASP ended in another spin state, and those in which it gave no value. In 58 tests of r²SCAN, PBEsol and RPBE on small cells, these settings gave forces within 0.5% of those at 600 eV with the default cores.", "charge": {"at_the_core": -1, "in_the_perfect_crystal": -1}, "binding_energy_eV": {"r²SCAN": 0.23, "HSE06": 0.28, "dielectric-dependent r²SCAN hybrid": 0.31}, "agreement": "All find attraction. They span 0.08 eV, or 29% of their mean size.", "by_charge": {"+1": {"r²SCAN at the core": "leaves holes in a band", "r²SCAN in the perfect crystal": "leaves holes in a band"}, "0": {"r²SCAN at the core": "leaves holes in a band", "r²SCAN in the perfect crystal": "leaves holes in a band"}, "−1": {"r²SCAN at the core": "3 O at 1.90–2.03 Å, 0.0 μB", "r²SCAN in the perfect crystal": "4 O at 1.97–1.98 Å, 0.0 μB", "binding_eV": {"r²SCAN": 0.23, "HSE06": 0.28}}}, "charge_levels": {"about": "Transitions between the charges that count, in eV above the perfect crystal's valence edge, so with no shallow, hydrogen-like ones. HSE06 has only the charges that r²SCAN makes stable, or nearly so, in or near its gap, at the core or in the crystal. The core's are given only within the window in which the clean core stays neutral, as judged by the clean array's bands and by opening a bond to trap two carriers, with like trials of one.", "r²SCAN": {"crystal's_gap": 1.26, "in_the_perfect_crystal": "none found", "window": [0.01, 1.19], "at_the_core": "none found", "binding_eV_with_the_Fermi_level_at_the_window's_ends": [0.23, 0.23]}, "HSE06": {"crystal's_gap": 2.54, "in_the_perfect_crystal": "none found", "window": [0.03, 2.46], "at_the_core": "none found", "binding_eV_with_the_Fermi_level_at_the_window's_ends": [0.28, 0.28]}}, "by_place": {"about": "r²SCAN's binding at each unlike place that it relaxed, with the charge −1 there and in the perfect crystal.", "columns": ["x from the core's middle (Å)", "y", "the clean site's volume (% over the crystal's)", "nearest atoms", "binding (eV)"], "rows": [[-2.0, -0.8, -2.4, "3 O at 1.90–2.03 Å", 0.23], [-1.0, 1.7, -1.4, "4 O at 1.91–2.26 Å", 0.2], [1.8, 1.7, -2.1, "4 O at 1.95–2.08 Å", 0.15], [7.4, -8.7, -0.2, "4 O at 1.97–1.98 Å", 0.01, "between the dislocations"], [-1.0, -3.5, 0.2, "4 O at 1.98–2.03 Å", 0.01]]}, "structures_in_r²SCAN": {"about": "Of the main states. Atoms are given in Å from the guest, with z along the line, and at the core y normal to (0001). The crystal's nearest neighbours are 1.97 Å apart. A Löwdin charge depends on its basis, and suits only a comparison of the two places.", "clean_core": {"period_ang": 3.24, "in_6.47_ang_of_line": {"rings_of_3_4_5_or_7_atoms": {}, "atoms_without_their_four_usual_neighbours": {}}, "shortest_and_longest_bonds_ang": {"Zn–O": [1.96, 2.06]}, "least_and_greatest_bond_angle_deg": [88, 132]}, "at_the_core": {"ang_from_the_core's_middle": 2.2, "clean_site's_Voronoi_volume_percent_over_the_crystal's": -2.4, "clean_site's_neighbours": {"O": 4}, "electron's_potential_energy_at_the_clean_site_over_the_far_atoms'_eV": -0.3, "nearest_atoms": "3 O at 1.90–2.03 Å", "ang_off_its_site": 0.22, "host_atoms_that_moved_over_0.3_bonds": 0, "Lowdin_charge_e": 0.68, "moment_added_to_the_cell_muB": 0.0, "charge_correction_eV": 0.09, "atoms": ["Li 0.00 0.00 0.00", "O 1.10 -0.65 -1.41", "O -1.78 -0.69 0.00", "O 0.03 1.92 -0.65", "O 1.21 -0.69 1.92", "Zn 0.99 2.41 0.97", "Zn 2.76 -0.08 -0.48", "Zn 1.04 -2.58 -1.12", "Zn 0.10 -0.03 -3.01", "Zn -2.65 -0.06 1.61", "Zn -1.79 2.51 -0.38", "Zn -2.69 -0.05 -1.58", "Zn -1.73 -2.61 0.25", "O 0.03 1.87 2.65", "O 0.11 -3.28 0.49", "Zn 0.11 -0.05 3.37", "O 2.81 1.85 0.24", "Zn 1.03 2.49 -2.24", "Zn 1.08 -2.61 2.09"]}, "in_the_perfect_crystal": {"nearest_atoms": "4 O at 1.97–1.98 Å", "ang_off_its_site": 0.01, "host_atoms_that_moved_over_0.3_bonds": 0, "Lowdin_charge_e": 0.69, "moment_added_to_the_cell_muB": 0.0, "charge_correction_eV": 0.09, "atoms": ["Li 0.00 0.00 0.00", "O -0.94 -0.63 1.62", "O 1.87 -0.63 0.00", "O -0.94 -0.63 -1.62", "O 0.00 1.98 0.00", "Zn 1.83 2.56 0.00", "Zn -0.92 2.56 1.59", "Zn -0.92 2.56 -1.59", "Zn 1.84 -2.56 0.00", "Zn -0.92 -2.56 1.60", "Zn -0.92 -2.56 -1.60", "Zn 2.76 -0.01 1.59", "Zn 2.76 -0.01 -1.59", "Zn -2.76 -0.01 1.60", "Zn -2.76 -0.01 -1.60", "Zn -0.01 -0.01 3.19", "Zn -0.01 -0.01 -3.19", "O 0.00 -3.27 0.00"]}}, "run_times": ["r²SCAN relaxation of the host alone in the dipole's cell, with a search for lower electronic states, in our DFT code (576 atoms): 30 s on one H100.", "a search of a defect's sites and shapes, with the learned potential PET-MAD, 2 runs (576 atoms): 274 to 314 s each on 16 vCPUs (AMD EPYC 9755).", "r²SCAN relaxation of the defect in the dipole's cell, with a search for lower electronic states, in our DFT code, 12 runs (576 atoms): 28 to 86 s each on one H100.", "relaxations with a learned potential, and not DFT, 6 runs (576 atoms): 3 to 11 s each on one shared H100.", "HSE06 single point of the defect in the dipole's cell, with a search for lower electronic states, in our DFT code, 2 runs (576 atoms): 67 to 74 s each on one H100.", "HSE06 single point of the host alone in the dipole's cell, with a search for lower electronic states, in our DFT code (576 atoms): 65 s on one H100.", "r²SCAN relaxation of carriers that the clean core traps, in the dipole's cell, with a search for lower electronic states, in our DFT code, 4 runs (576 atoms): 35 to 72 s each on one H100.", "dielectric-dependent r²SCAN hybrid single point of the defect in the dipole's cell, with a search for lower electronic states, in our DFT code (576 atoms): 81 s on one H100.", "dielectric-dependent r²SCAN hybrid single point of the host alone in the dipole's cell, with a search for lower electronic states, in our DFT code (576 atoms): 84 s on one H100.", "r²SCAN relaxation of the host alone in the perfect supercell, with a search for lower electronic states, in our DFT code (576 atoms): 26 s on one H100.", "r²SCAN relaxation of the defect in the perfect supercell, with a search for lower electronic states, in our DFT code, 7 runs (576 atoms): 28 to 78 s each on one H100.", "HSE06 single point of the defect in the perfect supercell, with a search for lower electronic states, in our DFT code (576 atoms): 66 s on one H100.", "HSE06 single point of the host alone in the perfect supercell, with a search for lower electronic states, in our DFT code (576 atoms): 68 s on one H100.", "dielectric-dependent r²SCAN hybrid single point of the defect in the perfect supercell, with a search for lower electronic states, in our DFT code (576 atoms): 83 s on one H100.", "dielectric-dependent r²SCAN hybrid single point of the host alone in the perfect supercell, with a search for lower electronic states, in our DFT code (576 atoms): 78 s on one H100."]}